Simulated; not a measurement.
{"formula": "Sb2S3", "space_group": "Pnma", "property": "a calculation that gave no result", "of": {"calculation": "a search for hops in a learned potential", "settings": {"ion": "Sb", "by": "interstitial"}}, "method": {"name": "a search for hops in a learned potential, for the crystal as relaxed in r²SCAN+rVV10", "program": "UPET 0.3.1, and our DFT code"}, "notes": ["The remaining notes are on the crystal's structure and ground state.", "The gap in r²SCAN+rVV10 is typically 20 to 30% too narrow, by our tests."], "caution": "The crystal's structure or ground state is in some doubt; see the notes after the results.", "structure": {"cell": {"a": 11.472, "b": 3.841, "c": 11.215}, "sites": [["Sb", "4c", 0.029, 0.25, 0.1734], ["Sb", "4c", 0.3525, 0.25, 0.9652], ["S", "4c", 0.0496, 0.25, 0.6224], ["S", "4c", 0.2048, 0.25, 0.3092], ["S", "4c", 0.376, 0.25, 0.5607]], "relaxed_in": "r²SCAN+rVV10", "starting_structure": "a measured one from the Crystallography Open Database"}, "ground_state": {"method": "r²SCAN+rVV10", "program": "our DFT code", "energy_above_hull_meV_per_atom": 0, "magnetic_order": "none"}, "notes_on_the_results": {"notes": ["No barrier is given for interstitial Sb, since the search in the learned potential failed to reach the saddle of a hop that may decide the barrier, and a second search, in PET-OMat, gave no sound path either. So DFT had no sound path to calculate. The search ran in the learned potential PET-MAD, in a supercell of 60 atoms that repeats every 11.2 Å, with the crystal's lattice held. The interstitial and its saddles were then relaxed again in a cell of 240 atoms (19.8 Å), whose energies are given. The potential has no notion of charge. The interstitial can rest in several forms. Form A is a pair of Sb atoms 2.90 Å apart that share one Sb2 site. Form B, which is 0.11 eV higher, is at (0.20, 0.12, 0.88), with 2 S at 2.46 to 2.53 Å and 2 Sb at 2.82 to 3.24 Å. Form C, which is 0.04 eV higher, is a pair of Sb atoms 2.75 Å apart that share one Sb1 site. Form D, which is 0.03 eV lower, is a pair of Sb atoms 2.91 Å apart that share one Sb1 site. Energies are counted from the interstitial's lowest form. The interstitial's lowest hops are one from form D to form A, in which 3 atoms move together, by 1.65, 1.45 and 1.22 Å, with its saddle at 0.08 eV (0.48 in the smaller cell); one from form B to form B, of 1.02 Å along b, at 0.26 eV in the smaller cell; one from form D to form B, in which 2 atoms move together, by 1.45 and 1.34 Å, at 0.48 eV in the smaller cell; one from form D to form D, of 1.79 Å along b, at 0.61 eV; one from form A to form B, in which 2 atoms move together, by 3.33 and 1.22 Å, at 0.64 eV (1.02 in the smaller cell). A saddle that is given only for the smaller cell couldn't be followed into the larger. Of 40 candidate hops, 8 were followed to a saddle, and 1 of those proved to be several hops in a row. As the potential relaxes them, without DFT, the hops that it followed to a saddle cross the crystal along b at 0.61 eV, which fails a check and may be far off. That figure doesn't count as a value. Halfway along, and roughly relaxed by the potential in the smaller cell, 2 hops whose saddles weren't reached lie at 0.32 eV and 0.39 eV. The search broke down there, so that is no result. Their bands had their highest images at 7.53 eV and 4.38 eV when given up, which is no result either. The search was then repeated with PET-OMat as the potential. As the potential relaxes them, without DFT, the hops that it followed to a saddle cross the crystal along b at 0.35 eV, which is at best an upper limit. That figure doesn't count as a value. Halfway along, and roughly relaxed by the potential in the smaller cell, 2 hops whose saddles weren't reached lie at 0.44 eV and 0.45 eV. The search broke down there, so that is no result. Their bands had their highest images at 1.58 eV and 2.86 eV when given up, which is no result either. Every barrier, place, length and energy here, but the perfect crystal's, comes from structures that the learned potential relaxed and DFT didn't. Fixed settings of the search for hops, unless a run says otherwise: BFGS relaxes the defect's forms to 0.015 eV/Å or for 150 steps, whichever comes first. A band starts with 5 to 9 images between its ends, and has springs of 1 eV/Å² and the improved tangent. FIRE moves it to 0.3 eV/Å or for 25 steps, and then, with its top image climbing and looser limits for the others, to 0.04 eV/Å or for 80 steps. A band that passes a resting place is split there. A top image that hasn't settled is then moved on its own, by BFGS. A hop is given up if its ends relax to other places, if over 0.12 eV/Å is left on its top image, or if an atom jumps over 2.2 Å between images. In a larger cell BFGS relaxes each form and saddle to 0.01 eV/Å or for 110 steps, with a saddle kept from moving along its band. Any band still running 120 minutes into the search is stopped, and so is any relaxation at 180 minutes. Within one search, any second potential only recalculates the energies, with no atom moved, and its figures aren't given here.", "In hindsight, the atoms don't move in step in the hops whose moves are 1.65, 1.45 and 1.22 Å; and 3.33 and 1.22 Å, though they're said to move together. At the top of each path, at least one of them has under a third of the fastest one's pace, for the length of its move.", "The remaining notes are on the crystal's structure and ground state.", "Only estimates put some other structures of this formula higher, so one may still be lower. They rest partly on a stored DFT result in ABINIT's r²SCAN, shifted by a fit to the scale of our DFT code's r²SCAN+rVV10, and partly on a structure that a learned potential relaxed, and DFT didn't."]}, "run_times": {"this_calculation": ["The learned potential PET-MAD, relaxations and nudged elastic bands for an interstitial's hops (61 atoms, at least 8 paths, minima and saddles relaxed again with 241 atoms): 51 min on 16 vCPUs (Intel Xeon).", "The learned potential PET-OMat, relaxations and nudged elastic bands for an interstitial's hops (61 atoms, at least 13 paths, minima and saddles relaxed again with 241 atoms): 96 min on 16 vCPUs (AMD EPYC).", "Together these used 39 vCPU-hours."]}}